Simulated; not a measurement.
{"material": "amorphous MgO on InP", "family": "amorphous insulators on silicon, germanium and other cubic channels", "design": {"channel": "InP", "host": "Mg", "guest": null, "share": 0.4, "nitrogen": 0}, "what": "one periodic stack of amorphous MgO and InP(001), with two interfaces", "formula": "In48Mg91O103P40", "method": "A stack is periodic, with two abrupt interfaces on InP(001), and has no native oxide, interlayer, hydrogen or fixed charge. Both of the channel's faces end in In. The insulator has just enough extra anions to take the electrons of the faces' cut bonds. The insulator was melted and quenched between the faces by the learned potential PET-MAD, with every mass set to 25 u, under restraints that keep the channel whole, its back bonds free of anions, the anions apart and the film unpolarised. Then r²SCAN relaxed it for up to about eight steps at one k-point, with the channel's inner planes held, and lined up the two sides by the potentials at their atoms. The insulator's edges are medians over 6 cells of the glass alone, which PET-MAD quenched and r²SCAN relaxed. They are from PBE0 with 1/ε∞ of exact exchange, in one snapshot of PET-MAD's zero-point and 300 K vibrations. The channel's edges are HSE06's at r²SCAN's lattice, with the valence edge raised as spin–orbit coupling raises r²SCAN's. The code is our DFT code, but for the channel's lattice and spin–orbit shift and the glass's ε∞, which are VASP's.", "check_against_measurements": {"summary": "This method failed its check, against internal photoemission from one group on 12 channels and photoemission from seven groups on silicon. Between channels, a change in the insulator's conduction edge over the channel's valence edge was 0.68 eV off (root mean square), where 0.5 was allowed and predicting no change gives 0.70. A change of insulator was 0.69 eV off for electrons, against 0.64, and 0.87 for holes, against 0.92. Without silica, both were about twice as far off as predicting no change. Against internal photoemission, the conduction edges of insulators other than silica lay 0.5 eV too low on silicon, on average, and 0.5 eV too high on germanium. Barriers for holes were 0.7 eV too high on average, and Al₂O₃'s and HfO₂'s on silicon 0.9 to 2.3 eV too high. Nine of the alloy channels weren't compared, SiGe among them. The channel's gap, which the barrier for electrons subtracts, is unchecked, as are the density, the permittivity and the bonds.", "properties": {}}, "caveats": ["The potential feels no long-range field, and it sets where the ions near the interface end up, and so the interface's dipole. Melting eight pairs again in r²SCAN moved their mean barriers by up to 0.7 eV, and the standard errors leave that out.", "A stack has a gap if r²SCAN gives it over 0.3 eV at its one k-point. The others are averaged in, and the mean is unsound if they are the majority.", "By our own rule, a cell is partly crystallised if its cations' strongest Bragg peak is over half a perfect crystal's. Glassy ones have 0.15 to 0.4 of it, and some lie between.", "The hybrid's gaps of these glasses can miss those of real films by about 2 eV either way. Silica's is 9.9 eV against a measured 8.9 (Afanas'ev and Stesmans, 2000)."], "this_stack": {"electron_barrier_ev": 2.184, "hole_barrier_ev": 2.147, "r2scan_gap_at_one_k_point_ev": 1.839}, "mean_of_all_stacks": {"electron_barrier_ev": 2.18, "hole_barrier_ev": 2.151, "percent_with_a_gap": 100.0}, "partly_crystallised": false, "strongest_bragg_peak_of_the_cations": 0.145, "mean_atom_of_the_channel_faces": {"bonds_to_insulator_anions": 2.125, "bonds_to_insulator_cations": 0.75, "bonds_along_the_face": 0.0, "share_with_under_four_bonds": 0.0}, "largest_force_left_ev_angstrom": 0.05, "quench_ps": 14.1, "structure_from_learned_potential": {"lattice_angstrom": [[11.81, 0.0, 0.0], [0.0, 11.81, 0.0], [0.0, 0.0, 33.799]], "sites_fractional": [["In", 0.0235, 0.0222, 0.4439], ["In", 0.2417, 0.247, 0.4354], ["In", 0.016, 0.5169, 0.421], ["In", 0.2317, 0.7395, 0.4403], ["In", 0.5369, 0.0218, 0.4404], ["In", 0.7407, 0.2629, 0.4385], ["In", 0.5181, 0.514, 0.4422], ["In", 0.7479, 0.7254, 0.4336], ["P", 0.142, 0.3767, 0.3881], ["P", 0.3787, 0.1196, 0.3967], ["P", 0.1293, 0.8841, 0.3965], ["P", 0.3771, 0.6281, 0.3982], ["P", 0.6239, 0.3867, 0.3931], ["P", 0.8768, 0.1289, 0.3992], ["P", 0.6381, 0.8798, 0.3946], ["P", 0.8774, 0.6348, 0.3839], ["In", 0.9989, 0.25, 0.3507], ["In", 0.2548, 0.003, 0.35], ["In", 0.0098, 0.7648, 0.3479], ["In", 0.2632, 0.5094, 0.348], ["In", 0.4988, 0.2511, 0.3513], ["In", 0.758, 0.0054, 0.3502], ["In", 0.5039, 0.7551, 0.3514], ["In", 0.7498, 0.4996, 0.3472], ["P", 0.125, 0.125, 0.3057], ["P", 0.375, 0.375, 0.3057], ["P", 0.125, 0.625, 0.3057], ["P", 0.375, 0.875, 0.3057], ["P", 0.625, 0.125, 0.3057], ["P", 0.875, 0.375, 0.3057], ["P", 0.625, 0.625, 0.3057], ["P", 0.875, 0.875, 0.3057], ["In", 0.0, 0.0, 0.2621], ["In", 0.25, 0.25, 0.2621], ["In", 0.0, 0.5, 0.2621], ["In", 0.25, 0.75, 0.2621], ["In", 0.5, 0.0, 0.2621], ["In", 0.75, 0.25, 0.2621], ["In", 0.5, 0.5, 0.2621], ["In", 0.75, 0.75, 0.2621], ["P", 0.125, 0.375, 0.2184], ["P", 0.375, 0.125, 0.2184], ["P", 0.125, 0.875, 0.2184], ["P", 0.375, 0.625, 0.2184], ["P", 0.625, 0.375, 0.2184], ["P", 0.875, 0.125, 0.2184], ["P", 0.625, 0.875, 0.2184], ["P", 0.875, 0.625, 0.2184], ["In", 0.0, 0.25, 0.1747], ["In", 0.25, 0.0, 0.1747], ["In", 0.0, 0.75, 0.1747], ["In", 0.25, 0.5, 0.1747], ["In", 0.5, 0.25, 0.1747], ["In", 0.75, 0.0, 0.1747], ["In", 0.5, 0.75, 0.1747], ["In", 0.75, 0.5, 0.1747], ["P", 0.125, 0.125, 0.131], ["P", 0.375, 0.375, 0.131], ["P", 0.125, 0.625, 0.131], ["P", 0.375, 0.875, 0.131], ["P", 0.625, 0.125, 0.131], ["P", 0.875, 0.375, 0.131], ["P", 0.625, 0.625, 0.131], ["P", 0.875, 0.875, 0.131], ["In", 0.9994, 0.9979, 0.088], ["In", 0.2492, 0.2528, 0.0861], ["In", 0.996, 0.5051, 0.0871], ["In", 0.2468, 0.7558, 0.0865], ["In", 0.4967, 0.001, 0.0863], ["In", 0.7464, 0.2521, 0.0883], ["In", 0.5051, 0.4927, 0.0883], ["In", 0.7472, 0.7556, 0.0866], ["P", 0.1317, 0.3905, 0.043], ["P", 0.3536, 0.1151, 0.0397], ["P", 0.1219, 0.8844, 0.0405], ["P", 0.3825, 0.6224, 0.0464], ["P", 0.6192, 0.3655, 0.0414], ["P", 0.8772, 0.131, 0.0464], ["P", 0.642, 0.8996, 0.0439], ["P", 0.8674, 0.6241, 0.0412], ["In", 0.9957, 0.2641, 0.0048], ["In", 0.1959, 0.0401, 0.9885], ["In", 0.0132, 0.7377, 0.0005], ["In", 0.253, 0.5195, 0.9992], ["In", 0.4973, 0.2244, 0.0014], ["In", 0.7662, 0.0636, 0.9875], ["In", 0.5123, 0.7576, 0.0131], ["In", 0.7549, 0.4833, 0.9977], ["Mg", 0.6729, 0.8788, 0.8809], ["Mg", 0.8089, 0.7849, 0.7424], ["Mg", 0.1361, 0.5236, 0.7667], ["Mg", 0.5636, 0.1052, 0.5625], ["O", 0.5325, 0.1683, 0.6172], ["Mg", 0.3457, 0.9639, 0.5508], ["O", 0.755, 0.5168, 0.5372], ["Mg", 0.2624, 0.8083, 0.9567], ["O", 0.7443, 0.9438, 0.9422], ["Mg", 0.0477, 0.1938, 0.9138], ["O", 0.6955, 0.3043, 0.7279], ["O", 0.1156, 0.185, 0.9685], ["Mg", 0.0853, 0.7562, 0.6994], ["O", 0.6667, 0.507, 0.9463], ["Mg", 0.9244, 0.6867, 0.8948], ["O", 0.4973, 0.3738, 0.7957], ["Mg", 0.796, 0.1945, 0.7008], ["O", 0.5806, 0.3806, 0.6479], ["O", 0.9927, 0.9236, 0.4927], ["Mg", 0.5225, 0.7326, 0.8356], ["Mg", 0.139, 0.9468, 0.8811], ["O", 0.5947, 0.5106, 0.7221], ["Mg", 0.9918, 0.3567, 0.7935], ["O", 0.1263, 0.6892, 0.7527], ["Mg", 0.8428, 0.6475, 0.6721], ["O", 0.1237, 0.9544, 0.7702], ["O", 0.6786, 0.6572, 0.6593], ["O", 0.8859, 0.6299, 0.6127], ["Mg", 0.5383, 0.3623, 0.7393], ["Mg", 0.5071, 0.6823, 0.6693], ["O", 0.9733, 0.9254, 0.5914], ["Mg", 0.7807, 0.3443, 0.8585], ["Mg", 0.8515, 0.4765, 0.5829], ["O", 0.3181, 0.104, 0.6322], ["O", 0.1937, 0.1586, 0.712], ["Mg", 0.9675, 0.0034, 0.7503], ["O", 0.5134, 0.1329, 0.862], ["O", 0.0542, 0.2052, 0.8067], ["O", 0.0238, 0.9957, 0.6928], ["O", 0.8357, 0.4088, 0.789], ["O", 0.7198, 0.0426, 0.5532], ["Mg", 0.4224, 0.9883, 0.8631], ["O", 0.2851, 0.4863, 0.9385], ["Mg", 0.0552, 0.3157, 0.5559], ["O", 0.8425, 0.494, 0.6916], ["O", 0.0134, 0.0587, 0.8805], ["Mg", 0.1724, 0.2395, 0.7622], ["Mg", 0.5404, 0.8927, 0.7769], ["O", 0.0655, 0.4809, 0.8191], ["O", 0.3063, 0.717, 0.9094], ["Mg", 0.4398, 0.4654, 0.6309], ["O", 0.282, 0.5575, 0.5355], ["Mg", 0.3753, 0.556, 0.8865], ["Mg", 0.0237, 0.0175, 0.5409], ["O", 0.6046, 0.661, 0.4634], ["O", 0.8781, 0.3708, 0.9786], ["Mg", 0.7397, 0.7277, 0.6107], ["O", 0.4821, 0.6237, 0.612], ["O", 0.319, 0.2897, 0.4881], ["O", 0.6703, 0.8778, 0.7318], ["Mg", 0.3755, 0.5112, 0.7951], ["Mg", 0.1789, 0.6118, 0.9245], ["Mg", 0.6269, 0.9054, 0.5366], ["O", 0.1691, 0.6718, 0.9785], ["O", 0.019, 0.4266, 0.5141], ["O", 0.0772, 0.7008, 0.5413], ["Mg", 0.0539, 0.8111, 0.7905], ["O", 0.1895, 0.0343, 0.55], ["Mg", 0.5675, 0.4794, 0.834], ["O", 0.7886, 0.317, 0.593], ["O", 0.9266, 0.2589, 0.679], ["O", 0.6752, 0.087, 0.686], ["O", 0.7376, 0.7958, 0.558], ["O", 0.1824, 0.9399, 0.939], ["Mg", 0.0646, 0.4129, 0.874], ["Mg", 0.6747, 0.491, 0.6722], ["O", 0.6438, 0.8344, 0.8225], ["Mg", 0.7579, 0.4781, 0.7422], ["Mg", 0.6738, 0.6055, 0.8998], ["Mg", 0.9253, 0.1317, 0.8367], ["O", 0.9334, 0.3125, 0.8861], ["Mg", 0.1927, 0.1737, 0.8407], ["Mg", 0.4728, 0.7799, 0.5892], ["Mg", 0.5679, 0.1723, 0.915], ["O", 0.521, 0.9092, 0.9011], ["Mg", 0.0368, 0.56, 0.6294], ["O", 0.0505, 0.573, 0.8951], ["Mg", 0.575, 0.2199, 0.6731], ["Mg", 0.6953, 0.0372, 0.7425], ["O", 0.4422, 0.3986, 0.5765], ["O", 0.5142, 0.4324, 0.4962], ["O", 0.0779, 0.2006, 0.6251], ["O", 0.1106, 0.4655, 0.6676], ["O", 0.4479, 0.4031, 0.8766], ["O", 0.7194, 0.5013, 0.8555], ["Mg", 0.5646, 0.9343, 0.9571], ["Mg", 0.9876, 0.7557, 0.4948], ["O", 0.2434, 0.833, 0.6932], ["Mg", 0.1939, 0.9856, 0.7186], ["Mg", 0.8686, 0.0147, 0.9079], ["O", 0.7859, 0.985, 0.8582], ["Mg", 0.4596, 0.0145, 0.6269], ["Mg", 0.7727, 0.2562, 0.7757], ["O", 0.4545, 0.2308, 0.7137], ["O", 0.1066, 0.1704, 0.4684], ["Mg", 0.4865, 0.2484, 0.5011], ["Mg", 0.8261, 0.5706, 0.814], ["O", 0.9186, 0.7727, 0.6968], ["O", 0.4037, 0.1365, 0.5417], ["Mg", 0.3047, 0.6791, 0.7284], ["Mg", 0.6633, 0.3908, 0.519], ["Mg", 0.2892, 0.7513, 0.8509], ["Mg", 0.09, 0.6307, 0.8416], ["O", 0.3121, 0.7874, 0.4916], ["O", 0.5284, 0.7059, 0.5381], ["Mg", 0.7866, 0.198, 0.5439], ["Mg", 0.9843, 0.4042, 0.699], ["O", 0.3149, 0.3568, 0.6502], ["Mg", 0.4283, 0.1313, 0.7601], ["O", 0.4011, 0.8513, 0.8238], ["Mg", 0.4708, 0.7594, 0.9235], ["O", 0.7754, 0.8799, 0.6362], ["Mg", 0.245, 0.1715, 0.5227], ["O", 0.5764, 0.0627, 0.7818], ["Mg", 0.6974, 0.6685, 0.5215], ["O", 0.3622, 0.9825, 0.7475], ["Mg", 0.9253, 0.2766, 0.6222], ["Mg", 0.6167, 0.3108, 0.5978], ["O", 0.6835, 0.2874, 0.9055], ["Mg", 0.381, 0.2395, 0.5948], ["O", 0.9005, 0.8754, 0.7789], ["O", 0.5946, 0.1008, 0.9695], ["O", 0.1365, 0.8039, 0.8439], ["Mg", 0.7684, 0.7832, 0.9506], ["Mg", 0.1605, 0.351, 0.6252], ["O", 0.4571, 0.2804, 0.9447], ["O", 0.4647, 0.7452, 0.7318], ["Mg", 0.2608, 0.7453, 0.64], ["Mg", 0.0542, 0.1544, 0.6803], ["Mg", 0.9294, 0.9031, 0.6571], ["O", 0.9042, 0.4034, 0.4447], ["Mg", 0.4579, 0.5627, 0.5563], ["O", 0.5909, 0.1769, 0.4604], ["Mg", 0.8171, 0.8324, 0.8261], ["O", 0.7931, 0.3023, 0.4962], ["Mg", 0.6596, 0.0873, 0.8326], ["Mg", 0.8084, 0.9345, 0.5828], ["O", 0.2614, 0.0245, 0.8524], ["O", 0.9304, 0.7582, 0.9488], ["O", 0.7751, 0.2046, 0.8285], ["Mg", 0.1779, 0.0907, 0.6035], ["O", 0.4973, 0.8737, 0.657], ["O", 0.3382, 0.6197, 0.6723], ["O", 0.0785, 0.3758, 0.7454], ["O", 0.5104, 0.6039, 0.8024], ["O", 0.8799, 0.1407, 0.9464], ["Mg", 0.2481, 0.7239, 0.5414], ["O", 0.9262, 0.6947, 0.8348], ["O", 0.764, 0.7413, 0.8939], ["O", 0.0949, 0.6356, 0.462], ["Mg", 0.4377, 0.2673, 0.8341], ["Mg", 0.1223, 0.5551, 0.5151], ["O", 0.8413, 0.117, 0.7506], ["Mg", 0.0133, 0.762, 0.59], ["O", 0.9631, 0.1831, 0.5385], ["O", 0.2796, 0.5883, 0.839], ["Mg", 0.9658, 0.2826, 0.4847], ["Mg", 0.403, 0.8777, 0.7053], ["Mg", 0.8685, 0.4924, 0.4936], ["O", 0.4123, 0.8528, 0.9736], ["O", 0.6123, 0.2541, 0.5432], ["Mg", 0.829, 0.2915, 0.9318], ["O", 0.6082, 0.7526, 0.9608], ["O", 0.8427, 0.6745, 0.4838], ["O", 0.2917, 0.5148, 0.7462], ["Mg", 0.3181, 0.3347, 0.9159], ["O", 0.007, 0.4157, 0.5993], ["Mg", 0.6577, 0.9176, 0.6742], ["Mg", 0.3212, 0.2098, 0.6795], ["O", 0.1807, 0.2838, 0.8867], ["O", 0.5182, 0.6432, 0.885], ["Mg", 0.4783, 0.7652, 0.4877], ["Mg", 0.2628, 0.4774, 0.6896], ["Mg", 0.5667, 0.3956, 0.9216], ["Mg", 0.5871, 0.6459, 0.7539], ["O", 0.502, 0.9446, 0.575], ["O", 0.757, 0.6384, 0.7653], ["O", 0.0965, 0.7145, 0.6385], ["Mg", 0.2709, 0.9504, 0.7984], ["O", 0.5367, 0.9184, 0.4887], ["O", 0.3103, 0.2088, 0.7983], ["Mg", 0.3207, 0.3978, 0.5343], ["O", 0.3072, 0.8117, 0.5859], ["O", 0.2195, 0.2922, 0.5666]]}, "structure_after_r2scan": {"lattice_angstrom": [[11.81, 0.0, 0.0], [0.0, 11.81, 0.0], [0.0, 0.0, 33.799]], "sites_fractional": [["In", 0.0166, 0.0134, 0.4433], ["In", 0.2357, 0.2391, 0.4359], ["In", 0.0079, 0.5101, 0.4219], ["In", 0.2249, 0.7331, 0.4406], ["In", 0.5343, 0.0141, 0.4407], ["In", 0.7339, 0.2581, 0.4381], ["In", 0.5122, 0.507, 0.4425], ["In", 0.743, 0.7182, 0.4343], ["P", 0.1391, 0.374, 0.389], ["P", 0.3757, 0.1144, 0.3971], ["P", 0.1267, 0.8799, 0.3962], ["P", 0.3734, 0.6247, 0.3985], ["P", 0.6193, 0.3832, 0.3925], ["P", 0.8726, 0.125, 0.399], ["P", 0.6372, 0.875, 0.3948], ["P", 0.8743, 0.6319, 0.384], ["In", 0.9965, 0.2478, 0.3515], ["In", 0.2522, 0.0002, 0.3502], ["In", 0.0072, 0.7617, 0.3482], ["In", 0.2599, 0.5064, 0.3485], ["In", 0.4949, 0.2469, 0.3518], ["In", 0.7553, 0.0022, 0.3504], ["In", 0.5012, 0.7521, 0.3521], ["In", 0.7471, 0.4965, 0.3475], ["P", 0.125, 0.125, 0.3057], ["P", 0.375, 0.375, 0.3057], ["P", 0.125, 0.625, 0.3057], ["P", 0.375, 0.875, 0.3057], ["P", 0.625, 0.125, 0.3057], ["P", 0.875, 0.375, 0.3057], ["P", 0.625, 0.625, 0.3057], ["P", 0.875, 0.875, 0.3057], ["In", 0.0, 0.0, 0.2621], ["In", 0.25, 0.25, 0.2621], ["In", 0.0, 0.5, 0.2621], ["In", 0.25, 0.75, 0.2621], ["In", 0.5, 0.0, 0.2621], ["In", 0.75, 0.25, 0.2621], ["In", 0.5, 0.5, 0.2621], ["In", 0.75, 0.75, 0.2621], ["P", 0.125, 0.375, 0.2184], ["P", 0.375, 0.125, 0.2184], ["P", 0.125, 0.875, 0.2184], ["P", 0.375, 0.625, 0.2184], ["P", 0.625, 0.375, 0.2184], ["P", 0.875, 0.125, 0.2184], ["P", 0.625, 0.875, 0.2184], ["P", 0.875, 0.625, 0.2184], ["In", 0.0, 0.25, 0.1747], ["In", 0.25, 0.0, 0.1747], ["In", 0.0, 0.75, 0.1747], ["In", 0.25, 0.5, 0.1747], ["In", 0.5, 0.25, 0.1747], ["In", 0.75, 0.0, 0.1747], ["In", 0.5, 0.75, 0.1747], ["In", 0.75, 0.5, 0.1747], ["P", 0.125, 0.125, 0.131], ["P", 0.375, 0.375, 0.131], ["P", 0.125, 0.625, 0.131], ["P", 0.375, 0.875, 0.131], ["P", 0.625, 0.125, 0.131], ["P", 0.875, 0.375, 0.131], ["P", 0.625, 0.625, 0.131], ["P", 0.875, 0.875, 0.131], ["In", 0.0007, 0.9962, 0.088], ["In", 0.2507, 0.2505, 0.0859], ["In", 0.9976, 0.5028, 0.0866], ["In", 0.2482, 0.7535, 0.0862], ["In", 0.4971, 0.0003, 0.0861], ["In", 0.7476, 0.2505, 0.0879], ["In", 0.5064, 0.4908, 0.0882], ["In", 0.7495, 0.7532, 0.0864], ["P", 0.1313, 0.3854, 0.0425], ["P", 0.3517, 0.1095, 0.0396], ["P", 0.1213, 0.8798, 0.0405], ["P", 0.3813, 0.6178, 0.0462], ["P", 0.6178, 0.3614, 0.041], ["P", 0.8755, 0.1254, 0.0464], ["P", 0.6428, 0.8971, 0.0441], ["P", 0.8668, 0.6198, 0.0404], ["In", 0.995, 0.257, 0.0048], ["In", 0.1941, 0.0322, 0.9883], ["In", 0.0135, 0.7333, 0.9994], ["In", 0.2532, 0.513, 0.9984], ["In", 0.4964, 0.2176, 0.001], ["In", 0.7638, 0.0536, 0.9876], ["In", 0.5136, 0.7519, 0.0137], ["In", 0.7544, 0.4766, 0.9969], ["Mg", 0.6716, 0.8685, 0.8812], ["Mg", 0.8001, 0.7684, 0.7427], ["Mg", 0.1271, 0.5023, 0.7656], ["Mg", 0.5535, 0.0924, 0.563], ["O", 0.5189, 0.154, 0.6173], ["Mg", 0.3354, 0.9534, 0.5521], ["O", 0.746, 0.5048, 0.5379], ["Mg", 0.2636, 0.7991, 0.9572], ["O", 0.7418, 0.9322, 0.9423], ["Mg", 0.0425, 0.1824, 0.9134], ["O", 0.6864, 0.2835, 0.7281], ["O", 0.1121, 0.1756, 0.9681], ["Mg", 0.0766, 0.7357, 0.6998], ["O", 0.6688, 0.4953, 0.9449], ["Mg", 0.927, 0.6775, 0.8932], ["O", 0.4886, 0.3582, 0.7953], ["Mg", 0.7862, 0.1747, 0.7005], ["O", 0.5656, 0.3659, 0.6485], ["O", 0.9837, 0.9125, 0.4913], ["Mg", 0.5203, 0.7182, 0.8357], ["Mg", 0.1353, 0.9319, 0.8819], ["O", 0.589, 0.4905, 0.7227], ["Mg", 0.9874, 0.3357, 0.7945], ["O", 0.1164, 0.6677, 0.7528], ["Mg", 0.8333, 0.6279, 0.6726], ["O", 0.1186, 0.933, 0.7698], ["O", 0.6703, 0.6379, 0.6588], ["O", 0.8772, 0.6134, 0.6127], ["Mg", 0.5289, 0.3438, 0.739], ["Mg", 0.5007, 0.6635, 0.6684], ["O", 0.9679, 0.9117, 0.5918], ["Mg", 0.7789, 0.3295, 0.8582], ["Mg", 0.8389, 0.4613, 0.5842], ["O", 0.3047, 0.0785, 0.6314], ["O", 0.1849, 0.1356, 0.7117], ["Mg", 0.9621, 0.9845, 0.75], ["O", 0.5086, 0.1204, 0.8623], ["O", 0.0471, 0.1827, 0.8068], ["O", 0.0176, 0.9743, 0.6924], ["O", 0.8326, 0.3911, 0.7883], ["O", 0.712, 0.0301, 0.5539], ["Mg", 0.4187, 0.9751, 0.8634], ["O", 0.2831, 0.4771, 0.9379], ["Mg", 0.0438, 0.303, 0.5543], ["O", 0.8338, 0.4738, 0.6914], ["O", 0.0108, 0.0448, 0.8809], ["Mg", 0.1647, 0.2167, 0.7618], ["Mg", 0.5335, 0.8832, 0.7794], ["O", 0.0629, 0.4615, 0.8191], ["O", 0.3067, 0.7077, 0.9098], ["Mg", 0.4233, 0.4539, 0.6315], ["O", 0.2742, 0.5477, 0.5344], ["Mg", 0.374, 0.5453, 0.8865], ["Mg", 0.0129, 0.0059, 0.5399], ["O", 0.5994, 0.6531, 0.463], ["O", 0.8765, 0.3625, 0.9786], ["Mg", 0.7319, 0.7117, 0.6109], ["O", 0.4726, 0.6115, 0.6112], ["O", 0.3106, 0.2784, 0.4889], ["O", 0.6588, 0.8603, 0.7326], ["Mg", 0.3678, 0.4979, 0.795], ["Mg", 0.1775, 0.6038, 0.924], ["Mg", 0.6196, 0.8923, 0.5372], ["O", 0.1682, 0.6638, 0.9781], ["O", 0.013, 0.4148, 0.5121], ["O", 0.0692, 0.6902, 0.5409], ["Mg", 0.0454, 0.7913, 0.7912], ["O", 0.1782, 0.0207, 0.5499], ["Mg", 0.5628, 0.4634, 0.8323], ["O", 0.7755, 0.3023, 0.5934], ["O", 0.9167, 0.2382, 0.6785], ["O", 0.6643, 0.0686, 0.6858], ["O", 0.7316, 0.7831, 0.5583], ["O", 0.1811, 0.9293, 0.9396], ["Mg", 0.0629, 0.3999, 0.8744], ["Mg", 0.6651, 0.4719, 0.6723], ["O", 0.6397, 0.823, 0.8234], ["Mg", 0.7498, 0.4596, 0.7423], ["Mg", 0.6748, 0.5924, 0.898], ["Mg", 0.9167, 0.1041, 0.8356], ["O", 0.9308, 0.3033, 0.8872], ["Mg", 0.1857, 0.1558, 0.841], ["Mg", 0.4637, 0.7679, 0.5896], ["Mg", 0.5642, 0.162, 0.9149], ["O", 0.5199, 0.8983, 0.9014], ["Mg", 0.0268, 0.5398, 0.6299], ["O", 0.0497, 0.5612, 0.8947], ["Mg", 0.565, 0.2038, 0.6729], ["Mg", 0.6864, 0.0202, 0.7425], ["O", 0.432, 0.386, 0.5763], ["O", 0.5081, 0.4231, 0.4956], ["O", 0.0662, 0.1771, 0.6241], ["O", 0.0989, 0.4407, 0.6672], ["O", 0.4444, 0.3918, 0.8759], ["O", 0.715, 0.4863, 0.854], ["Mg", 0.5631, 0.9261, 0.9571], ["Mg", 0.9794, 0.7449, 0.4948], ["O", 0.2375, 0.8079, 0.693], ["Mg", 0.1869, 0.9626, 0.7181], ["Mg", 0.8669, 0.0021, 0.9086], ["O", 0.7867, 0.973, 0.858], ["Mg", 0.4512, 0.9981, 0.6272], ["Mg", 0.7687, 0.2385, 0.7753], ["O", 0.4437, 0.2117, 0.7132], ["O", 0.0987, 0.1615, 0.4667], ["Mg", 0.4774, 0.237, 0.5013], ["Mg", 0.8246, 0.5537, 0.8127], ["O", 0.9096, 0.7533, 0.6969], ["O", 0.3938, 0.1223, 0.5413], ["Mg", 0.2972, 0.6533, 0.7251], ["Mg", 0.6532, 0.3795, 0.5197], ["Mg", 0.2855, 0.7401, 0.8514], ["Mg", 0.0918, 0.6124, 0.8404], ["O", 0.3059, 0.7794, 0.4918], ["O", 0.5209, 0.6951, 0.5378], ["Mg", 0.7754, 0.1868, 0.5436], ["Mg", 0.9735, 0.382, 0.6995], ["O", 0.3031, 0.3297, 0.6484], ["Mg", 0.4212, 0.1131, 0.7596], ["O", 0.3989, 0.8377, 0.8237], ["Mg", 0.4719, 0.7481, 0.9239], ["O", 0.7675, 0.8629, 0.6367], ["Mg", 0.2358, 0.1598, 0.5243], ["O", 0.5702, 0.0503, 0.7825], ["Mg", 0.6903, 0.6567, 0.5218], ["O", 0.3602, 0.961, 0.7475], ["Mg", 0.9142, 0.2586, 0.6218], ["Mg", 0.6004, 0.2988, 0.5977], ["O", 0.6806, 0.2752, 0.9054], ["Mg", 0.3655, 0.2255, 0.5964], ["O", 0.8931, 0.8588, 0.7788], ["O", 0.593, 0.0925, 0.9696], ["O", 0.1311, 0.7884, 0.8451], ["Mg", 0.7682, 0.7713, 0.9499], ["Mg", 0.148, 0.3278, 0.6242], ["O", 0.4548, 0.2716, 0.9444], ["O", 0.4556, 0.7151, 0.7266], ["Mg", 0.2528, 0.7213, 0.6393], ["Mg", 0.0445, 0.1339, 0.68], ["Mg", 0.9205, 0.8829, 0.658], ["O", 0.8947, 0.3942, 0.4433], ["Mg", 0.4496, 0.5513, 0.5561], ["O", 0.5837, 0.1718, 0.4592], ["Mg", 0.8117, 0.8147, 0.8261], ["O", 0.7848, 0.2966, 0.496], ["Mg", 0.6547, 0.075, 0.8329], ["Mg", 0.8011, 0.9216, 0.5839], ["O", 0.2572, 0.0074, 0.8527], ["O", 0.9319, 0.7514, 0.9472], ["O", 0.7718, 0.1894, 0.8284], ["Mg", 0.1594, 0.0551, 0.6058], ["O", 0.4897, 0.8554, 0.656], ["O", 0.3266, 0.5864, 0.6694], ["O", 0.0712, 0.3533, 0.7453], ["O", 0.5039, 0.5904, 0.8023], ["O", 0.8764, 0.1299, 0.9465], ["Mg", 0.2398, 0.714, 0.5412], ["O", 0.9249, 0.6785, 0.8333], ["O", 0.7643, 0.7297, 0.893], ["O", 0.0886, 0.629, 0.4618], ["Mg", 0.4302, 0.2507, 0.8332], ["Mg", 0.1138, 0.5451, 0.5146], ["O", 0.8344, 0.0974, 0.7501], ["Mg", 0.0049, 0.7458, 0.5904], ["O", 0.9522, 0.1709, 0.5359], ["O", 0.2752, 0.5768, 0.8397], ["Mg", 0.9584, 0.2707, 0.4829], ["Mg", 0.3977, 0.855, 0.7053], ["Mg", 0.8582, 0.4771, 0.4939], ["O", 0.4132, 0.8442, 0.9739], ["O", 0.6026, 0.2408, 0.5428], ["Mg", 0.8255, 0.2814, 0.9322], ["O", 0.609, 0.741, 0.9618], ["O", 0.8357, 0.6613, 0.4839], ["O", 0.283, 0.493, 0.7459], ["Mg", 0.3158, 0.325, 0.9151], ["O", 0.9944, 0.3975, 0.5985], ["Mg", 0.6484, 0.8994, 0.6745], ["Mg", 0.3114, 0.1851, 0.6788], ["O", 0.1786, 0.2699, 0.8863], ["O", 0.5177, 0.6313, 0.8855], ["Mg", 0.472, 0.7558, 0.4875], ["Mg", 0.2504, 0.4478, 0.6896], ["Mg", 0.5653, 0.3855, 0.9205], ["Mg", 0.5792, 0.628, 0.7528], ["O", 0.4931, 0.9314, 0.5747], ["O", 0.7502, 0.621, 0.7651], ["O", 0.088, 0.6939, 0.6384], ["Mg", 0.2654, 0.9351, 0.7982], ["O", 0.5362, 0.9068, 0.4878], ["O", 0.3033, 0.187, 0.7979], ["Mg", 0.3092, 0.3867, 0.5351], ["O", 0.2976, 0.7981, 0.5864], ["O", 0.2074, 0.2828, 0.5661]]}, "definitions": "The barrier for holes is the channel's valence edge less the insulator's, and that for electrons is the insulator's conduction edge less the channel's. By our own rule, the glass's valence edge passes over one filled level for every 20 anions, which in oxides usually puts it 0.2 to 0.7 eV under the highest, and with nitrogen can put it further. Its conduction edge passes over up to as many empty levels that are spread over fewer than ten atoms.", "run_times": ["r²SCAN and HSE06 on the channel's crystal in our DFT code (8 atoms): 28 s on 16 vCPUs (AMD EPYC).", "melt, quench and vibrations of the glass with PET-MAD, 6 runs (132 atoms): 2,167 to 2,276 s each on 4 vCPUs (AMD EPYC).", "r²SCAN relaxation of the glass in our DFT code, 6 runs (132 atoms): 111 to 925 s each on 16 vCPUs (AMD EPYC, Intel Xeon).", "levels of the glass in our DFT code, once with HSE06 and twice with dielectric-dependent PBE0, 6 runs (132 atoms): 323 to 548 s each on 16 vCPUs (AMD EPYC).", "melt and quench of the insulator on the channel with PET-MAD, 10 runs (282 atoms): 941 to 1,641 s each on 16 vCPUs (AMD EPYC, Intel Xeon).", "r²SCAN relaxation of the stack in our DFT code, 10 runs (282 atoms): 175 to 472 s each on 16 vCPUs (AMD EPYC, Intel Xeon)."]}